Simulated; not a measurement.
{"series": "Layers of BH*, on the faces of conductors", "what_changes": "the face", "about": "These values are gathered from the members' own records, and the series may have further members that aren't given here. A pair of members is compared in the methods that have both. The methods disagree on it if two put it in opposite orders, each by more than any stated margin, and it's otherwise too close to tell if one is within that margin. Signs are counted likewise. A percentage is null where the mean size is within the margin. Agreement between methods doesn't show that they're right.", "quantities": [{"quantity": "the rise in the mean energy of a copy from a lone one to 5 a nm², with the layer's energy taken as linear between the calculated counts, in eV", "methods_and_checks": ["Plane-wave PAW DFT. rev-vdW-DF2 made the structures and vibrations, from starts that learned potentials proposed, and r²SCAN+rVV10, optB88-vdW and RPBE are single points on those structures. optB88-vdW is close kin to rev-vdW-DF2, so their agreement shows little. RPBE has no dispersion, so it binds large fragments too weakly, to the slab and to each other. A star marks what is adsorbed. Energies are electronic, with no zero-point energy unless they say so. PET-MAD ran with D3 dispersion. Each layer is the lowest that was found with every copy whole and touching the slab, and with no atom of the slab over about 1.8 Å from its site. It has to repeat with the cell, so an order that doesn't fit is missed. Copies may not come within bonding distance, of about 1.25 single bonds, except by metal, Si or B atoms, or as bare P. Nothing here tests a layer against breaking up, or against a compound of the film. Against the 7 densest layers seen in vacuum on Ru and Rh, the mean absolute error was 0.10 of a layer (17% of the mean size) in rev-vdW-DF2, 0.14 (23%) in r²SCAN+rVV10, 0.10 (17%) in optB88-vdW and 0.08 (14%) in RPBE. Ours end where one more molecule binds by under 30 kT, partly at assumed temperatures, and Cl's and Br's were 56% and 31% too dense in rev-vdW-DF2, though slow sticking may limit the measured ones. Against 2 measured falls of binding with coverage on Ru, the mean absolute error was 0.18 eV (41% of the mean size) in rev-vdW-DF2, 0.15 (34%) in r²SCAN+rVV10, 0.18 (40%) in optB88-vdW and 0.07 (16%) in RPBE. So rev-vdW-DF2 met our pass mark (20% in the layers, and 0.2 eV and 50% in the falls). No measured case was of a large ligand, or on Mo or a compound."], "members": [{"member": "Co(0001)", "note": "Its own record lists doubts.", "rev-vdW-DF2": -0.28, "r²SCAN+rVV10": -0.51, "optB88-vdW": -0.23, "RPBE": -0.3}, {"member": "Cu(111)", "rev-vdW-DF2": -0.74, "r²SCAN+rVV10": -0.75, "optB88-vdW": -0.71, "RPBE": -0.72}, {"member": "Ir(100)", "rev-vdW-DF2": -0.02, "r²SCAN+rVV10": -0.02, "optB88-vdW": -0.02, "RPBE": -0.01}, {"member": "Ir(111)", "rev-vdW-DF2": 0.03, "r²SCAN+rVV10": 0.04, "optB88-vdW": 0.03, "RPBE": 0.04}, {"member": "Ir(211)", "rev-vdW-DF2": 0.19, "r²SCAN+rVV10": 0.24, "optB88-vdW": 0.17, "RPBE": 0.19}, {"member": "Mo(110)", "rev-vdW-DF2": -0.33, "r²SCAN+rVV10": -0.26, "optB88-vdW": -0.33, "RPBE": -0.34}, {"member": "Mo(111)", "rev-vdW-DF2": -0.45, "r²SCAN+rVV10": -0.43, "optB88-vdW": -0.44, "RPBE": -0.41}, {"member": "Mo(321)", "rev-vdW-DF2": 0.02, "r²SCAN+rVV10": 0.03, "optB88-vdW": 0.02, "RPBE": 0.03}, {"member": "Ni(111)", "note": "Its own record lists doubts.", "rev-vdW-DF2": -0.06, "r²SCAN+rVV10": -0.14, "optB88-vdW": -0.05, "RPBE": -0.04}, {"member": "Pt(111)", "note": "Its own record lists doubts.", "rev-vdW-DF2": 0.12, "r²SCAN+rVV10": 0.14, "optB88-vdW": 0.13, "RPBE": 0.15}, {"member": "Rh(100)", "rev-vdW-DF2": 0.09, "r²SCAN+rVV10": 0.13, "optB88-vdW": 0.06, "RPBE": 0.09}, {"member": "Rh(111)", "rev-vdW-DF2": -0.02, "r²SCAN+rVV10": 0.0, "optB88-vdW": -0.01, "RPBE": 0.0}, {"member": "Rh(211)", "note": "Its own record lists doubts.", "rev-vdW-DF2": 0.15, "r²SCAN+rVV10": 0.27, "optB88-vdW": 0.07, "RPBE": 0.14}, {"member": "Ru(0001)", "rev-vdW-DF2": -0.29, "r²SCAN+rVV10": -0.31, "optB88-vdW": -0.24, "RPBE": -0.29}, {"member": "Ru(10-11)", "rev-vdW-DF2": 0.13, "r²SCAN+rVV10": 0.15, "optB88-vdW": 0.14, "RPBE": 0.16}, {"member": "Ru(10-15)", "note": "Its own record lists doubts.", "rev-vdW-DF2": 0.12, "r²SCAN+rVV10": 0.2, "optB88-vdW": 0.06, "RPBE": 0.1}, {"member": "W(110)", "rev-vdW-DF2": -0.2, "r²SCAN+rVV10": -0.19, "optB88-vdW": -0.17, "RPBE": -0.13}], "agreement": {"margin": 0.03, "all methods but RPBE": {"on_each_member's_sign": {"agree": 13, "disagree": 0, "too_close_to_tell": 4}, "on_each_pair's_order": {"agree": 114, "disagree": 7, "too_close_to_tell": 15}}, "all methods": {"on_each_member's_sign": {"agree": 13, "disagree": 0, "too_close_to_tell": 4}, "on_each_pair's_order": {"agree": 114, "disagree": 7, "too_close_to_tell": 15}}, "r²SCAN+rVV10 against rev-vdW-DF2": {"on_each_member's_sign": {"agree": 13, "disagree": 0, "too_close_to_tell": 4}, "on_each_pair's_order": {"agree": 119, "disagree": 3, "too_close_to_tell": 14}, "mean_difference": 0.00765, "mean_absolute_difference_as_percent_of_the_mean_size": 25.0, "mean_absolute_difference_in_changes_between_members_as_percent_of_their_mean_size": 26.0}, "optB88-vdW against rev-vdW-DF2": {"on_each_member's_sign": {"agree": 13, "disagree": 0, "too_close_to_tell": 4}, "on_each_pair's_order": {"agree": 119, "disagree": 0, "too_close_to_tell": 17}, "mean_difference": 0.00118, "mean_absolute_difference_as_percent_of_the_mean_size": 12.3, "mean_absolute_difference_in_changes_between_members_as_percent_of_their_mean_size": 13.2}, "RPBE against rev-vdW-DF2": {"on_each_member's_sign": {"agree": 13, "disagree": 0, "too_close_to_tell": 4}, "on_each_pair's_order": {"agree": 122, "disagree": 0, "too_close_to_tell": 14}, "mean_difference": 0.0118, "mean_absolute_difference_as_percent_of_the_mean_size": 9.9, "mean_absolute_difference_in_changes_between_members_as_percent_of_their_mean_size": 9.2}}}]}